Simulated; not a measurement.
{"formula": "SiH4Se", "space_group": "Amm2", "property": "refractive index and optical absorption", "method": {"name": "r²SCAN+rVV10 by independent particles, moved to HSE06's gap, without excitons, local fields, phonons or spin–orbit coupling", "program": "dft", "known_error": "In our tests on 54 crystals with direct gaps over 1.2 eV, it missed the refractive index measured below the gap by 3% on average, while Abbe numbers were about a quarter too high, and absorption near the edge was often only half the measured."}, "notes": ["Local fields would lower the index and the absorption most for light polarised perpendicular to its chains.", "Coordinates of k are in the reciprocal axes of the conventional cell.", "The remaining notes are on the crystal's structure and ground state.", "The gap in r²SCAN+rVV10 is typically 20 to 30% too narrow, by our tests."], "structure": {"cell": {"a": 3.48, "b": 6.986, "c": 7.82}, "sites": [["Si", "2a", 0, 0, 0], ["H", "4d", 0, 0.1744, 0.1078], ["H", "4e", 0.5, 0.0535, 0.3678], ["Se", "2b", 0.5, 0, 0.8114]], "relaxed_in": "r²SCAN+rVV10", "starting_structure": "a calculated one from the Alexandria database"}, "values": {"refractive_index_at_long_wavelengths": 1.81, "electronic_permittivity": 3.26, "refractive_index_at_589_nm": 1.85, "refractive_index_at_589_nm_by_polarisation": {"along a": 2.03, "along b": 1.7, "along c": 1.81}, "birefringence_at_long_wavelengths": 0.293, "birefringence_at_589_nm": 0.331, "abbe_number": 25, "onset_of_direct_absorption_at_1_per_μm_eV": 4.93, "onset_above_band_gap_eV": 0.83, "onset_of_direct_absorption_at_10_per_μm_eV": 5.72, "direct_absorption_at_589_nm_per_μm": 0, "efficiency_of_an_ideal_solar_cell_0.5_μm_thick_by_direct_absorption_percent": 0.0}, "ground_state": {"method": "r²SCAN+rVV10", "program": "dft", "energy_above_hull_meV_per_atom": 18, "magnetic_order": "none"}, "notes_on_the_results": {"notes": ["Every transition is moved up by 0.65 eV, which makes the least direct gap 4.10 eV, as in HSE06. That is also its band gap.", "The transition across r²SCAN+rVV10's least direct gap, at the zone-boundary point k = (0, 0, 1), is weak: its Kane energy 2|p|²/m is 0.27 eV, as a mean over polarisations (0.00 along a, 0.81 along b and 0.00 along c). The first transition at that point whose mean Kane energy is 1 eV or more lies 1.60 eV higher.", "Direct absorption that is under 1 per μm, but can still matter in a thick piece, begins at the least direct gap of 4.10 eV.", "Some polarisation reaches 1 per μm at 4.72 eV, and at 5.00 eV all of them do, a spread of 0.28 eV. By axis, it is first reached at 5.00 eV along a, 4.76 eV along b and 4.72 eV along c. In between, the strongest absorption falls back to 1.4 per μm, at 4.90 eV.", "Up to 11 eV, the mean ε₂, smoothed by 0.1 eV, has peaks of 5.4 at 6.0 eV, 6.5 at 7.1 eV, 6.0 at 8.6 eV and 4.3 at 9.9 eV.", "The onsets share the error of HSE06's gap. In our tests on crystals other than halides to which it gave 4 to 6 eV, HSE06 missed 14 measured band gaps by 0.4 eV on average, nearly always too narrow, and 28 edges of absorption by as much, either way."]}, "run_times": {"this_property": ["HSE06 single point with band energies (6 atoms, 54 k-points, bands at 6 k-points): 9 s on 16 vCPUs (Intel Xeon).", "r²SCAN+rVV10 single point with independent-particle optics (6 atoms, 168 k-points, 84-point k-mesh for the optics, 33 bands, k·p interpolation between the k-points): 12 s on 4 vCPUs (AMD EPYC).", "r²SCAN+rVV10 single point with independent-particle optics (6 atoms, 168 k-points, 1 k-point for the optics, 11 empty bands): 5 s on 4 vCPUs (AMD EPYC).", "Together these used 3.5 vCPU-minutes."]}}